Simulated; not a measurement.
{"material": "Fd-3m ZnGa₂O₄(100) on Fm-3m Ir(100)", "what": "A dielectric film's permittivity, and the inverse capacitance of its ideal interface, calculated in r²SCAN+rVV10", "check_against_measurements": "The interface capacitance from this method failed its check against measurements, so it is only an ideal, abrupt interface's and shouldn't be taken for a real device's. On six measured capacitors it did worse than guessing, being about 60 m²/F too low for two of amorphous Al₂O₃, for which sapphire stood in, and from 7 too low to 9 too high for the others. The permittivities were far better than guessing, but also missed the bars that were set beforehand: the static one through a few crystals with soft modes, and the electronic one narrowly.", "cell": {"method": "Both lattices are from r²SCAN+rVV10 in VASP, and the electrode is strained to fit the film. This is the pair's smallest fit, whose faces needn't be those that would grow. The learned potential PET-MAD, with D3's dispersion, relaxed 30 placings and chose the endings and how the two lie. r²SCAN+rVV10 in our DFT code then relaxed the stack to 0.01 eV/Å, within any symmetry that it nearly had, and with the electrode's last 3 Å held where that potential left it. The DFT runs have no spin. It wasn't searched for unstable modes, and nothing tests whether the two would react.", "film": {"bulk_lattice_lengths_A": [8.322, 8.322, 8.322], "atoms": 77, "thickness_between_outer_atoms_A": 23.1, "plane_at_the_interface_before_relaxing": "2 O and 1 Ga"}, "electrode": {"bulk_lattice_lengths_A": [3.833, 3.833, 3.833], "atoms": 25, "thickness_between_outer_atoms_A": 7.8, "plane_at_the_interface_before_relaxing": "5 Ir", "strain_in_the_plane": "−2.9% and −2.9%"}, "shortest_distance_across": "2.01 Å, from the electrode's Ir to the film's O"}, "warnings": ["Some of these results are doubtful; see the notes after them."], "definitions": "The permittivity is along the film's normal. For a film of thickness t, 1/C per area is t/(ε ε₀) plus this one interface's inverse capacitance, and a capacitor's other interface adds its own. t counts from where the film would begin if all its atoms had the density of its middle, and each Å by which that plane is moved into the film adds 11.29/ε m²/F. A negative value only means that the film acts thinner than t. The added oxide thickness is the same quantity in Å of SiO₂. The electrode's imperfect screening is included. A small part of that, the Fermi level's rise within its bands, was worked out from its levels outside the program. Here t counts from 1.46 Å above the electrode's highest atom. Our DFT code's own output counts t from the input's dielectric_boundary, midway between the two sides, and lacks that small part, so it prints another value.", "with_relaxed_ions": {"method": "r²SCAN+rVV10, on 5×5 k-points with 0.15 eV of Gaussian smearing. A charged sheet over the film draws in 3×10¹² holes per cm², and the values come from a straight line through the potential's change in the film. The ions relax in its field, at 0 K, with the film free along its normal and in shear but clamped in its plane. Constant forces cancel those that the first relaxation left. Electrons were tried first, with frozen ions, and gave no value.", "program": "Our DFT code (PAW, 500 eV)", "known_error": "The permittivity was a median of 4% from measurements at room temperature, on 39 crystals, but four of the five measured above 30 came out 18 to 110% too high. The inverse capacitance failed its check, and in trials on about 40 stacks a thicker film, a tighter relaxation or an electrode's finer k-mesh moved it by up to 0.8 m²/F, but for one that then fell into another structure.", "warnings": ["Some of these results are doubtful; see the notes after them."], "errors_from_the_lines_bend_and_any_leak_alone": {"permittivity": 0.2, "inverse_capacitance_m2_per_F": 0.2}, "static_permittivity": 10.5, "inverse_interface_capacitance_m2_per_F": 0.2, "added_oxide_thickness_A": 0.1, "notes_on_the_results": {"warnings": ["The gate stack's results may be inaccurate because the permittivity varies by 1.5% near the middle of the film. Use a thicker film of one material."]}}, "with_frozen_ions": {"method": "r²SCAN+rVV10, on 5×5 k-points with 0.15 eV of Gaussian smearing. A charged sheet over the film draws in 3×10¹² holes per cm², and the values come from a straight line through the potential's change in the film. The ions are frozen. Electrons were tried first, with frozen ions, and gave no value.", "program": "Our DFT code (PAW, 500 eV)", "known_error": "The permittivity was 5% too high on average, against 36 measured crystals. This inverse capacitance wasn't compared with measurements. A k-mesh twice as fine moved it by up to 0.3 m²/F on ten electrodes. VASP repeated it within 0.5 on five of the six stacks that had a value in both codes.", "errors_from_the_lines_bend_and_any_leak_alone": {"permittivity": 0.02, "inverse_capacitance_m2_per_F": 0.2}, "electronic_permittivity": 3.89, "inverse_interface_capacitance_m2_per_F": -0.9, "added_oxide_thickness_A": -0.3}, "bulk_crystal": {"method": "The dielectric response of the film's bulk crystal in r²SCAN+rVV10, along the film's normal, at 0 K and in a fixed cell", "program": "our DFT code", "known_error": "Against measurements, the electronic value was 5% too high on average (41 crystals). The static one was a median of 5% off (43), but up to 60% too high where a mode is soft, and over three times too high in rutile.", "pressure_at_this_lattice_GPa": -1.0, "static_permittivity": 10.5, "electronic_permittivity": 3.87}, "structure": {"about": "As relaxed above. The first 77 atoms are the film's.", "cell_in_the_plane_A": [[5.885, 0.0], [0.0, 5.885]], "symbols": "O Ga O Zn O O Ga Ga O O Zn O O Ga Ga O O Zn O O Ga Ga O O Zn O O Ga Ga O O Zn O O Ga Ga O O Zn O O Ga Ga O O Zn O O Ga Ga O O Zn O O Ga Ga O O Zn O O Ga Ga O O Zn O O Ga Ga O O Zn O Ga O Ir Ir Ir Ir Ir Ir Ir Ir Ir Ir Ir Ir Ir Ir Ir Ir Ir Ir Ir Ir Ir Ir Ir Ir Ir", "positions_A": "4.22 0.35 38.41; 2.86 1.31 37.96; 1.48 2.38 38.03; 5.29 0.02 36.93; 2.89 4.18 36.08; 2.97 1.55 36.02; 1.39 2.95 36.23; 4.27 2.96 35.77; 5.75 1.63 35.88; 5.78 4.28 35.99; 2.92 5.77 34.95; 4.54 2.96 33.90; 1.30 2.94 34.07; 0.02 4.41 33.91; 0.01 1.47 33.92; 1.32 5.88 33.83; 4.55 5.86 33.83; 2.85 2.94 32.87; -0.01 1.33 31.94; 0.00 4.55 31.92; 4.40 -0.01 31.85; 1.46 0.00 31.82; 2.92 4.55 31.74; 2.92 1.33 31.75; -0.02 2.94 30.80; 1.60 0.00 29.85; 4.27 0.00 29.87; 2.93 1.47 29.77; 2.93 4.41 29.76; 4.26 2.94 29.67; 1.60 2.94 29.67; -0.02 0.00 28.73; 2.93 4.27 27.78; 2.93 1.60 27.78; 1.46 2.94 27.69; 4.40 2.94 27.69; -0.01 1.60 27.60; -0.01 4.27 27.60; 2.93 0.00 26.65; 4.54 2.94 25.71; 1.32 2.94 25.71; -0.01 4.41 25.62; -0.01 1.47 25.62; 1.32 0.00 25.52; 4.54 0.00 25.53; 2.93 2.94 24.58; -0.01 1.33 23.64; -0.01 4.55 23.64; 4.40 0.00 23.55; 1.46 0.00 23.54; 2.93 4.55 23.46; 2.93 1.33 23.45; -0.02 2.94 22.50; 1.60 -0.01 21.56; 4.26 -0.01 21.56; 2.94 1.48 21.48; 2.94 4.41 21.48; 4.26 2.95 21.37; 1.60 2.94 21.38; 5.87 5.84 20.43; 2.93 4.27 19.49; 2.93 1.62 19.50; 1.45 2.95 19.40; 4.40 2.95 19.36; 5.86 1.60 19.34; 5.87 4.25 19.28; 2.83 0.02 18.44; 4.57 2.87 17.37; 1.34 2.89 17.41; 0.06 4.37 17.21; 0.01 1.39 17.41; 1.26 5.87 17.28; 4.51 5.83 17.26; 2.90 3.10 16.17; 0.01 4.25 15.29; 3.57 5.56 15.66; 2.85 1.35 15.33; 5.27 5.43 6.00; 4.67 3.67 7.89; 5.26 5.43 9.86; 4.66 3.65 11.83; 5.27 5.49 13.79; 0.56 3.08 6.00; 5.85 1.31 7.89; 0.55 3.08 9.86; 5.84 1.31 11.87; 0.56 3.04 13.78; 2.91 4.25 6.00; 2.32 2.49 7.89; 2.91 4.25 9.89; 2.29 2.50 11.83; 2.89 4.23 13.75; 4.09 1.90 6.00; 3.50 0.14 7.89; 4.08 1.90 9.86; 3.52 0.13 11.83; 4.13 1.92 13.74; 1.73 0.72 6.00; 1.14 4.84 7.89; 1.73 0.72 9.86; 1.16 4.86 11.82; 1.67 0.73 13.73"}, "notes_on_the_results": {"warnings": ["At the interface, 1 O and 1 Ga of the film's atoms lost at least half of their bonds within it."]}, "run_times": ["structure search with the learned potential PET-MAD and D3 (102 atoms): 271 s on 16 vCPUs (AMD EPYC).", "r²SCAN+rVV10 relaxation of the stack in our DFT code (102 atoms): 443 s on 16 vCPUs (AMD EPYC).", "r²SCAN+rVV10 gating of the stack with frozen ions in our DFT code, 2 runs (102 atoms): 761 to 898 s each on 16 vCPUs (AMD EPYC).", "r²SCAN+rVV10 gating of the stack with relaxed ions in our DFT code (102 atoms): 1,303 s on 32 vCPUs (AMD EPYC).", "r²SCAN+rVV10 dielectric response of the bulk crystal in our DFT code (14 atoms): 44 s on 16 vCPUs (AMD EPYC)."]}